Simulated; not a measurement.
{"formula": "Sr3Zn2Ge4", "space_group": "C2/m", "property": "relaxed structure and formation energy", "method": {"name": "r²SCAN", "program": "dft", "known_error": "On alloys and other crystals with few anions or none in our tests, it missed measured formation enthalpies by 0.05 eV per atom and volumes by 1.5% on average. Its competing phases and elements may have used one too. Put on one zero, their energies agreed within 0.13 meV per atom in nine of ten, but about one magnetic run in fifty ended in another state."}, "notes": ["A learned potential took the relaxation's first steps, and DFT finished it. No distortion of lower symmetry was looked for, except any that an order of spins or orbitals brings, so the crystal may be unstable against one.", "The hull is built from a list of measured and predicted phases of these elements, in the same method. Most of those were relaxed by a learned potential and then loosely by DFT, which in a few left the potential's cell as it was.", "The states at the Fermi level are averaged over about 0.1 eV.", "A label such as Sr1 counts that element's sites, in the structure's order.", "The formation energy is relative to fcc Sr (ferromagnetic in r²SCAN, unlike the real metal; the moments lower that metal by about 8 meV per Sr atom), hcp Zn and diamond Ge.", "Our list of phases has no other structure of this formula, so none was compared."], "values": {"formation_energy_eV_per_atom": -0.616, "energy_above_hull_meV_per_atom": 0, "cohesive_energy_eV_per_atom": 3.27, "band_gap_eV": 0.0, "states_at_fermi_level_per_eV_per_atom": 0.19, "unenhanced_sommerfeld_coefficient_mJ_per_K2_per_mol_of_atoms": 0.44, "density_g_per_cm3": 5.14, "volume_Å3_per_atom": 24.53, "magnetic_order": "none", "dimensions_of_bonding": 3, "is_polar": false, "nearest_neighbours_Å": {"Zn–Ge": 2.43, "Sr–Ge": 3.26}, "neighbours": {"Sr1": "8 Ge (4 at 3.26, 2 at 3.38 and 2 at 3.55 Å) and 4 Zn at 3.47 Å", "Sr2": "8 Ge at 3.28 to 3.49 Å and 4 Zn (1 at 3.31, 1 at 3.35 and 2 at 3.40 Å)", "Zn": "3 Ge (2 at 2.43 and 1 at 2.45 Å) and 6 Sr at 3.31 to 3.47 Å", "Ge1": "2 Zn at 2.43 Å, 1 Ge at 2.54 Å and 6 Sr (3 at 3.38 and 3 at 3.40 Å)", "Ge2": "1 Zn at 2.45 Å, 2 Ge at 2.56 Å and 6 Sr at 3.26 to 3.55 Å"}, "lowest_mixture_of_other_formulas": [{"formula": "SrZnGe", "space_group": "P6_3/mmc", "share_of_atoms": 0.667, "formation_energy_eV_per_atom": -0.63, "structure_is_by_analogy": true}, {"formula": "SrGe2", "space_group": "P-3m1", "share_of_atoms": 0.333, "formation_energy_eV_per_atom": -0.572, "structure_is_from": "the Materials Project"}], "energy_above_that_mixture_meV_per_atom": -5}, "structure": {"cell": {"a": 11.892, "b": 4.296, "c": 8.694, "beta": 96.11}, "sites": [["Sr", "2a", 0, 0, 0], ["Sr", "4i", 0.3386, 0, 0.3296], ["Zn", "4i", 0.3845, 0, 0.7122], ["Ge", "4i", 0.0608, 0, 0.3885], ["Ge", "4i", 0.2925, 0, 0.9511]], "relaxed_in": "r²SCAN", "before_relaxation": {"source": "a calculated one from the Alexandria database", "space_group": "C2/m", "cell": {"a": 11.911, "b": 4.361, "c": 8.758, "beta": 96.75}, "sites": [["Sr", "2a", 0, 0, 0], ["Sr", "4i", 0.3387, 0, 0.3294], ["Zn", "4i", 0.3839, 0, 0.7121], ["Ge", "4i", 0.0608, 0, 0.3887], ["Ge", "4i", 0.2912, 0, 0.952]]}}, "notes_on_the_results": {"notes": ["The relaxed crystal is itself among the listed phases, one from Alexandria.", "No moments survive from a start with parallel spins.", "Its electrons could fill whole bands, but these overlap the next by at least 0.72 eV."]}, "run_times": {"relaxation_and_ground_state": ["The learned potential PET-MAD, first guess at the structure, which DFT may not use (9 atoms): 12 s on 4 vCPUs (Intel Xeon).", "r²SCAN single point, 2 runs (9 atoms): 13 s (162 k-points, light settings) and 16 s (48 k-points, spin-polarised) on 4 vCPUs (AMD EPYC).", "r²SCAN single point, 2 runs (9 atoms): 9 s (162 k-points, spin-polarised, light settings) and 10 s (432 k-points) on 16 vCPUs.", "r²SCAN relaxation (9 atoms, 200 k-points, 5 steps): 13 s on 16 vCPUs (AMD EPYC).", "r²SCAN single point with band energies (9 atoms, 225 k-points, bands at 264 k-points): 23 s on 16 vCPUs (AMD EPYC).", "Together these used 17 vCPU-minutes."]}}